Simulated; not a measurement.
{"formula": "Ba4Pt", "space_group": "Cmce", "property": "electric field gradients and quadrupole couplings", "method": {"name": "r²SCAN+rVV10", "program": "dft", "known_error": "These runs use the DFT code's usual PAW data, as the ground state did."}, "notes": ["The gradients are for atoms at rest. Vzz is the tensor's principal value of largest size. A coupling is the size of eQVzz/h, for the isotope's tabulated quadrupole moment Q (Stone, IAEA, INDC(NDS)-0833, 2021). A site's number counts its element's sites in the structure's order.", "Spin–orbit coupling is left out, which can move the gradients at and beside Pt. In our tests it moved some heavy elements' by next to nothing, and Bi's in Bi₂Se₃ by over half.", "We haven't compared a gradient at Pt with measurement, so the known error doesn't cover it.", "The gradients are those of the magnetic state, whose order, uneven filling of the orbitals or slight distortion can give a site a gradient or an asymmetry that the structure's symmetry forbids. Where it makes a site's atoms differ, the largest is given. An NQR line leaves out the hyperfine field of that order, which would split it.", "The remaining notes are on the crystal's structure and ground state.", "r²SCAN+rVV10 can give a metal moments that are too large, or that the real one lacks, and can choose the wrong order."], "caution": "Some of these results are doubtful; see the notes after them.", "values": {"sites": {"Ba1": {"Vzz_1e21_V_per_m2": -5.1, "asymmetry": 0.01, "isotope": "137Ba", "quadrupole_coupling_size_MHz": 29.1, "highest_NQR_line_MHz": 14.6}, "Ba2": {"Vzz_1e21_V_per_m2": -3.77, "asymmetry": 0.4, "isotope": "137Ba", "quadrupole_coupling_size_MHz": 21.5, "highest_NQR_line_MHz": 11.0}, "Pt": {"Vzz_1e21_V_per_m2": 8.77, "asymmetry": 0.63, "Vzz_axis": "at 21° to its shortest bond (to Ba)"}}}, "structure": {"cell": {"a": 8.918, "b": 15.802, "c": 7.457}, "sites": [["Ba", "8e", 0.25, 0.0771, 0.25], ["Ba", "8f", 0, 0.1643, 0.7805], ["Pt", "4a", 0, 0, 0]], "relaxed_in": "r²SCAN+rVV10", "starting_structure": "a calculated one from the Alexandria database"}, "ground_state": {"method": "r²SCAN+rVV10", "program": "dft", "energy_above_hull_meV_per_atom": 0, "magnetic_order": "ferromagnetic", "kind_of_order_is_decided_in_this_method": false}, "notes_on_the_results": {"notes": ["The gradient at Pt is what is left of large parts that cancel.", "At Ba1 and Ba2, a coarser mesh of k-points may change the gradient by up to a quarter, or by 0.04 × 10²¹ V/m² where it is small.", "The remaining notes are on the crystal's structure and ground state.", "The magnetic order is undecided, since no order with opposed spins was tried."]}, "run_times": {"this_property": ["r²SCAN+rVV10 single point with electric field gradients (10 atoms, 768 k-points, spin-polarised): 3.5 min on 16 vCPUs (Intel Xeon).", "r²SCAN+rVV10 single point with electric field gradients on a coarser k-mesh as a check (10 atoms, 360 k-points, spin-polarised): 89 s on 16 vCPUs (Intel Xeon).", "Together these used 80 vCPU-minutes."]}}